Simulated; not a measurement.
{"subject": "Diffusion of one Ru adatom on Ta(110) with Co in a quarter of its top layer", "series": ["Adatoms on Ta(110) with Co in a quarter of its top layer, in which the adatom changes", "Ru adatoms on Ta(110), with a solute in a quarter of its top layer, in which the solute changes"], "substrate": "The cell has Co₄Ta₆₀ and one adatom, in 11.37 × 11.37 Å at 109°, and is 22.4 Å high. It was cut from the bcc crystal (a = 3.281 Å in PBEsol), with close-packed rows along x, and its lowest 32 atoms are held. The added element's arrangement is a chosen model, p(2×2), and wasn't compared with others, such as mixed, clustered or misfitted ones. The clean slab was relaxed in each semilocal method, also from one random shake, which found nothing lower by over 0.02 eV. No other reconstruction was tried, whatever the real face does.", "method": {"PBEsol": "Plane-wave PAW in the DFT code, with a cutoff of 420 eV (the middle of a smooth one), 3 × 3 k-points centred on Γ, Gaussian smearing of 0.15 eV extrapolated to zero, and a dipole correction. Sites and saddles were run without spin, unless a test of each found a lower magnetic state. Each site and saddle is converged to 0.03 eV/Å on DFT's own forces, and each saddle's DFT curvature along its path is negative or nearly zero, unless a doubt says otherwise. Forces had an SCF tolerance of 1e-6 eV an atom, which is looser than the default. Each energy had the default, and the program's search for lower electronic states. In a magnetic slab that search keeps the order of the slab's moments.", "r²SCAN+rVV10": "Converged in the same way at its own lattice constant (+0.4%), with a cutoff of 510 eV. PBEsol's points didn't give its barriers, so it had a search of its own, from those paths.", "RPBE": "Converged in the same way at its own lattice constant (+1.8%), with a cutoff of 420 eV. PBEsol's points didn't give its barriers, so it had a search of its own, from those paths.", "search": "The learned potential PET-OMat-S v1.0.0, corrected to this case's 42 PBEsol points, proposed the structures. From 13 unlike places it found 4 sites and traced 8 paths between sites, and 5 exchanges with one surface atom, of which DFT followed the lowest if it came within about 0.6 eV of the hops. Every energy here is DFT's, but which sites a saddle joins, and the stability of each point in other directions, rest on that corrected potential.", "left_out": "The energies have no zero-point or thermal part, and no spin–orbit coupling. The cell is neutral, and the surface has no defects but those named."}, "known_errors": ["No measurement on a strained, capped, alloyed or partly covered metal was compared. Against 87 measured barriers on flat faces, mostly of metals, r²SCAN+rVV10's median error is 26% (0.08 eV), more often too high than too low, which misses our mark of 20%. Between cases that share an adatom or a substrate and differ by over 0.1 eV, it has the right order in 169 of 186 pairs, with a mean error of 47% of the mean difference. The measurements have errors too, and those of different laboratories sometimes differ severalfold. On the 67 that all three have, the median errors are 25% in r²SCAN+rVV10, 26% in PBEsol and 19% in RPBE.", "Against 26 measured adsorption energies of metal atoms, nearly all on metals, r²SCAN+rVV10's median error is 26% (0.53 eV; always guessing the measured median gives 15%), and it binds too strongly in 21. That misses our mark of 10%.", "A harder search from other starts, begun on another potential, was made for 24 random cases of this sort. It changed none of 31 barriers by over 0.03 eV, and 2 more had a value in only one of the searches. Rearranged structures are only met by chance, and it met one over 0.1 eV below the usual search's lowest in 1 of those cases. In one its lowest site was 1.6 eV (20%) higher.", "In 15 random cases on flat metals, two more layers with a finer k-mesh and more vacuum changed barriers by a mean of 0.01 eV (2% of their mean size) and at most 0.03 eV, and adsorption energies by a mean of 0.04 eV (1% or less of their mean size) and at most 0.14 eV. In 1 case the larger cell gave no barrier. In one more the two cells' lowest sites were unlike structures, 2.8 eV apart.", "In 11 random cases on flat metals, a wider cell changed barriers by a mean of 0.01 eV (3% of their mean size) and at most 0.07 eV, and adsorption energies by a mean of 0.04 eV (1% of their mean size) and at most 0.11 eV. In one more the two cells' lowest sites were unlike structures, 1.1 eV apart."], "meanings": "An adsorption energy is from the clean slab and the free atom, and is negative where the atom binds. A barrier for hopping is the highest saddle on the lowest route that was found from the adatom's lowest site to a copy of it, less that site's energy. A structure counts as rearranged, and not as a site, if an atom of the slab has left its place, or if the adatom lies over 2 Å below where it would touch the slab from above (by covalent radii). In an exchange the adatom takes a surface atom's place, and that atom becomes the adatom. Its barrier also counts from the lowest site.", "doubts": ["Some of these results are doubtful; see the notes after them."], "energies_eV": {"barrier for hopping, in the easiest direction": {"PBEsol": 1.285, "r²SCAN+rVV10": 1.133, "RPBE": 0.972}, "barrier for exchange with a surface atom": {"PBEsol": 0.056, "r²SCAN+rVV10": 0.269, "RPBE": 0.107}, "adsorption energy": {"PBEsol": -7.595, "r²SCAN+rVV10": -6.649, "RPBE": -6.035}, "adsorption energy in the rearranged structure": {"PBEsol": -8.065}}, "agreement_between_methods": ["The barrier for hopping spans 0.313 eV among these 3 methods, or 28% of their mean size.", "The adsorption energy spans 1.560 eV among these 3 methods, or 23% of their mean size.", "Of the easiest hop and exchange, exchange is lower in PBEsol, r²SCAN+rVV10 and RPBE.", "They agree on the sign of each energy that more than one of them gives."], "routes_in_PBEsol": {"barrier for hopping, in the easiest direction": "Routes of this height span the whole plane. On the corrected potential one of them has 3 moves, of 3.1, 2.6 and 0.6 Å, and advances by (5.7, 0.0) Å.", "barrier for exchange with a surface atom": "On the corrected potential the Co atom that is pushed out ends 2.9 Å from where the adatom was."}, "sites_and_saddles_in_PBEsol": {"lowest site": {"nearest_neighbours_A": "1 Co at 2.27, 1 Ta at 2.45, 1 Ta at 2.47, 1 Ta at 2.61, 1 Ta at 2.73", "height_over_the_clean_slab's_outermost_atom_A": 0.61, "most_displaced_atom_of_the_slab": "Co, by 0.87 Å", "adatom's_Bader_charge_e": -1.0, "adatom's_Hirshfeld_moment_muB": 0.0, "change_in_the_work_function_eV": 0.08, "atoms_around_the_adatom_A": "Ru 0.00 0.00 0.00; Co -0.65 -2.05 -0.73; Ta 1.60 1.80 -0.42; Ta -1.45 1.93 -0.52; Ta 0.41 0.18 -2.57; Ta 2.47 -1.04 -0.54; Ta -2.42 0.15 -2.70; Ta -3.47 -1.27 -0.57; Ta 1.36 -2.53 -2.71; Ta -0.46 2.86 -2.82; Ta -1.51 -2.59 -2.85"}, "saddle of the hop": {"energy_over_the_lowest_site_eV": 1.285, "place": "a short bridge", "nearest_neighbours_A": "2 Ta at 2.33", "height_over_the_clean_slab's_outermost_atom_A": 1.79, "most_displaced_atom_of_the_slab": "Ta, by 0.12 Å", "adatom's_Bader_charge_e": -0.69, "adatom's_Hirshfeld_moment_muB": 0.0, "change_in_the_work_function_eV": -0.15, "adatom's_rough_share_of_the_motion_along_the_path": 0.9, "atoms_around_the_adatom_A": "Ru 0.00 0.00 0.00; Ta -1.46 -0.17 -1.81; Ta 1.53 -0.18 -1.75; Ta -0.36 -2.76 -1.70; Co 0.50 2.52 -2.04; Ta -2.28 2.52 -1.77; Ta -0.36 1.24 -3.96"}, "saddle of the exchange": {"energy_over_the_lowest_site_eV": 0.056, "nearest_neighbours_A": "1 Co at 2.26, 1 Ta at 2.46, 2 Ta at 2.52, 1 Ta at 2.78", "height_over_the_clean_slab's_outermost_atom_A": 0.32, "most_displaced_atom_of_the_slab": "Co, by 1.19 Å, with its neighbours 1 Ru at 2.26, 1 Ta at 2.36, 1 Ta at 2.40, 1 Ta at 2.43 Å", "adatom's_Bader_charge_e": -1.02, "adatom's_Hirshfeld_moment_muB": 0.0, "change_in_the_work_function_eV": 0.12, "adatom's_rough_share_of_the_motion_along_the_path": 0.4, "atoms_around_the_adatom_A": "Ru 0.00 0.00 0.00; Co 0.60 2.16 -0.27; Ta 1.35 -2.04 -0.24; Ta -0.59 -0.37 -2.42; Ta -1.68 -1.87 -0.18; Ta -2.62 0.88 -0.26; Ta 2.26 -0.30 -2.42; Ta 3.31 1.15 -0.27; Ta -1.48 2.38 -2.39; Ta 1.38 2.44 -2.52; Ta 0.33 -3.03 -2.54"}, "end of the exchange": {"nearest_neighbours_A": "1 Co at 2.37, 1 Ta at 2.54, 1 Ta at 2.72, 2 Ta at 2.73, 1 Ta at 2.92, 1 Ta at 2.93", "height_over_the_clean_slab's_outermost_atom_A": -0.12, "most_displaced_atom_of_the_slab": "Co, by 2.33 Å, with its neighbours 1 Ta at 2.36, 1 Ru at 2.37, 2 Ta at 2.60 Å", "place": "in the place of the atom that it pushed out", "adatom's_Bader_charge_e": -1.09, "adatom's_Hirshfeld_moment_muB": 0.06, "cell's_moment_muB": 1.28, "change_in_the_work_function_eV": -0.04, "atoms_around_the_adatom_A": "Ru 0.00 0.00 0.00; Co 1.05 1.48 1.53; Ta -0.84 -1.18 -2.09; Ta 1.05 1.49 -2.02; Ta 1.06 -2.51 0.14; Ta -2.73 0.16 0.14; Ta 2.91 0.26 0.19; Ta -0.72 2.83 0.19; Ta -1.78 -2.52 0.12; Ta 2.03 -1.18 -2.05; Ta -1.79 1.52 -2.05; Ta 2.14 3.03 0.13"}, "other site 1": {"energy_over_the_lowest_site_eV": 0.065, "place": "a long bridge (the lattice's own site)", "nearest_neighbours_A": "1 Co at 2.34, 1 Ta at 2.40, 2 Ta at 2.57", "height_over_the_clean_slab's_outermost_atom_A": 1.08, "most_displaced_atom_of_the_slab": "Co, by 0.50 Å", "adatom's_Bader_charge_e": -0.89, "adatom's_Hirshfeld_moment_muB": 0.0, "change_in_the_work_function_eV": -0.07, "atoms_around_the_adatom_A": "Ru 0.00 0.00 0.00; Co 1.14 1.61 -1.26; Ta -1.25 -1.77 -1.02; Ta -2.06 1.12 -1.05; Ta 1.74 -1.57 -1.05; Ta -0.07 -0.10 -3.07; Ta 3.74 1.25 -1.06; Ta -0.07 3.95 -1.06"}, "rearranged structure": {"energy_over_the_lowest_site_eV": -0.47, "nearest_neighbours_A": "1 Co at 2.49, 1 Ta at 2.57, 1 Ta at 2.61, 1 Ta at 2.62, 1 Ta at 2.74, 1 Ta at 3.00, 1 Ta at 3.01", "height_over_the_clean_slab's_outermost_atom_A": -0.14, "most_displaced_atom_of_the_slab": "Co, by 2.29 Å, with its neighbours 1 Ta at 2.19, 1 Ta at 2.36 Å", "adatom's_Bader_charge_e": -1.05, "adatom's_Hirshfeld_moment_muB": 0.0, "change_in_the_work_function_eV": -0.15, "atoms_around_the_adatom_A": "Ru 0.00 0.00 0.00; Co 2.46 -0.39 -0.07; Ta -0.77 -1.38 -2.03; Ta -2.60 -0.06 0.18; Ta 1.10 1.24 -2.03; Ta -0.74 2.63 0.17; Ta 1.11 -2.78 0.15; Ta -1.74 1.31 -2.07; Ta -1.73 -2.76 0.15; Ta 2.14 2.46 0.15; Ta 2.07 -1.48 -2.14"}}, "in_the_other_searches": {"r²SCAN+rVV10": {"lowest site": {"place": "a long bridge (the lattice's own site)", "nearest_neighbours_A": "1 Co at 2.40, 1 Ta at 2.40, 2 Ta at 2.58", "size_of_the_adatom's_moment_muB": 0.38}, "saddle of the easiest hop": {"place": "a short bridge", "nearest_neighbours_A": "2 Ta at 2.34", "size_of_the_adatom's_moment_muB": 0.2}}, "RPBE": {"lowest site": {"place": "a long bridge (the lattice's own site)", "nearest_neighbours_A": "1 Ta at 2.43, 1 Co at 2.44, 2 Ta at 2.60", "size_of_the_adatom's_moment_muB": 0.19}, "saddle of the easiest hop": {"place": "a short bridge", "nearest_neighbours_A": "1 Ta at 2.37, 1 Ta at 2.38", "size_of_the_adatom's_moment_muB": 0.04}}}, "clean_surface": {"work_function_eV": {"PBEsol": 4.5, "r²SCAN+rVV10": 4.55, "RPBE": 4.25}, "top_layer's_d_band_centre_from_the_Fermi_level_eV": {"PBEsol": {"Co": -1.0, "Ta": 1.01}}, "largest_Hirshfeld_moment_of_an_atom_muB": {"PBEsol": 0.0, "r²SCAN+rVV10": 1.37, "RPBE": 0.47}}, "free_atom": {"moment_muB": {"PBEsol": 4.0, "r²SCAN+rVV10": 4.0, "RPBE": 4.0}}, "notes_on_the_results": {"doubts": ["The search met a structure in which the atom has gone beneath the surface, or displaced or reacted with its atoms, and which is 0.47 eV lower in PBEsol, 0.37 eV lower in r²SCAN+rVV10 and 0.40 eV lower in RPBE. So any barriers are those of a metastable adatom, and the barrier to that structure, which wasn't calculated, may be lower.", "In PBEsol and RPBE a path between sites that is lower than the hop leads down into a rearranged structure, on the corrected potential. It wasn't counted as a hop, so the atom may well sink or react before it hops, and no rates are given.", "At the lowest site the atom lies at least partly within the top layer, so it is no ordinary adatom, and a hop's barrier includes its climb out.", "The clean slab is magnetic in r²SCAN+rVV10 (up to 1.37 μB on an atom) and RPBE (up to 0.47 μB on an atom), but not in PBEsol. That magnetism may be an error of the functional, which its values then carry."]}, "run_times": ["r²SCAN+rVV10 relaxation of a bulk metal in the DFT code (1 atoms): 12 s on 8 vCPUs (AMD EPYC).", "r²SCAN+rVV10 relaxation of a clean slab (64 atoms): 1,860 s on 16 vCPUs (Intel Xeon).", "PBEsol relaxation of a bulk metal in the DFT code (1 atoms): 8 s on 8 vCPUs (AMD EPYC).", "PBEsol relaxation of a clean slab, 2 runs (64 atoms): 104 to 1,496 s each on 16 vCPUs (AMD EPYC, Intel Xeon).", "search for sites and paths on the learned potential PET-OMat-S v1.0.0 (65 atoms): 272 s on 8 vCPUs (AMD EPYC).", "PBEsol single points that steer the search in the DFT code, 8 runs (65 atoms): 267 to 653 s each on 16 vCPUs (AMD EPYC, Intel Xeon).", "search for sites and paths on the learned potential PET-OMat-S v1.0.0, corrected to the DFT points so far, 15 runs (65 atoms): 273 to 751 s each on 8 vCPUs (AMD EPYC, Intel Xeon).", "PBEsol points that settle a minimum, and its search for lower states, in the DFT code, 4 runs (65 atoms): 1,662 to 3,793 s each on 16 vCPUs (AMD EPYC 9755, Intel Xeon).", "PBEsol points that settle a saddle, and its search for lower states, in the DFT code, 2 runs (65 atoms): 777 to 1,655 s each on 16 vCPUs (AMD EPYC, Intel Xeon).", "PBEsol single point of a clean slab, with the search for lower states, in the DFT code (64 atoms): 691 s on 16 vCPUs (Intel Xeon).", "PBEsol states of a free atom in the DFT code (1 atoms): 14 s on 8 vCPUs (AMD EPYC).", "PBEsol single points for the adatom's vibrations in the DFT code, 2 runs (65 atoms): 268 to 324 s each on 16 vCPUs (AMD EPYC).", "r²SCAN+rVV10 single point of a clean slab, with the search for lower states, in the DFT code (64 atoms): 1,919 s on 16 vCPUs (Intel Xeon).", "r²SCAN+rVV10 states of a free atom in the DFT code (1 atoms): 43 s on 8 vCPUs (AMD EPYC).", "r²SCAN+rVV10 points that settle a minimum, and its search for lower states, in the DFT code, 4 runs (65 atoms): 203 to 357 s each on one H100.", "r²SCAN+rVV10 points that settle a saddle, and its search for lower states, in the DFT code (65 atoms): 8,688 s on 16 vCPUs (AMD EPYC).", "r²SCAN+rVV10 points that settle a saddle, and its search for lower states, in the DFT code, 4 runs (65 atoms): 224 to 362 s each on one H100.", "r²SCAN+rVV10 points that settle a minimum, and its search for lower states, in the DFT code (65 atoms): 14,253 s on 16 vCPUs (Intel Xeon).", "r²SCAN+rVV10 single points that steer the search in the DFT code, 7 runs (65 atoms): 47 to 122 s each on one H100.", "RPBE relaxation of a bulk metal in the DFT code (1 atoms): 9 s on 8 vCPUs (AMD EPYC).", "RPBE relaxation of a clean slab, 2 runs (64 atoms): 143 to 2,975 s each on 16 vCPUs (Intel Xeon).", "RPBE single point of a clean slab, with the search for lower states, in the DFT code (64 atoms): 5,795 s on 16 vCPUs (AMD EPYC 9755).", "RPBE states of a free atom in the DFT code (1 atoms): 16 s on 8 vCPUs (AMD EPYC).", "RPBE points that settle a minimum, and its search for lower states, in the DFT code, 2 runs (65 atoms): 3,227 to 6,113 s each on 16 vCPUs (AMD EPYC, Intel Xeon).", "RPBE points that settle a saddle, and its search for lower states, in the DFT code, 2 runs (65 atoms): 4,336 to 4,790 s each on 16 vCPUs (Intel Xeon).", "RPBE single points that steer the search in the DFT code, 6 runs (65 atoms): 841 to 2,185 s each on 16 vCPUs (AMD EPYC, Intel Xeon, Intel Xeon 6975P-C).", "RPBE points that settle a minimum, and its search for lower states, in the DFT code, 2 runs (65 atoms): 110 to 172 s each on one H100.", "RPBE points that settle a saddle, and its search for lower states, in the DFT code (65 atoms): 78 s on one H100.", "PBEsol points that settle a minimum, and its search for lower states, in the DFT code (65 atoms): 44 s on one H100."]}